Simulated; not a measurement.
{"formula": "MgHfN2", "space_group": "Pnma", "property": "electric field gradients and quadrupole couplings", "method": {"name": "r²SCAN", "program": "dft", "known_error": "In our tests on 74 crystals, 83 quadrupole couplings of various elements lay typically 10% from the measured ones, and within 25% four times in five, though small ones can be far off."}, "notes": ["The gradients are for atoms at rest. Vzz is the tensor's principal value of largest size. A coupling is the size of eQVzz/h, for the isotope's tabulated quadrupole moment Q (Stone, IAEA, INDC(NDS)-0833, 2021). A site's number counts its element's sites in the structure's order.", "Spin–orbit coupling is left out, which can move the gradients at and beside Hf. In our tests it moved some heavy elements' by next to nothing, and Bi's in Bi₂Se₃ by over half.", "The remaining notes are on the crystal's structure and ground state.", "The gap in r²SCAN is typically 20 to 30% too narrow, by our tests."], "caution": "Some of these results are doubtful; see the notes after them.", "values": {"sites": {"Mg": {"Vzz_1e21_V_per_m2": 0.7, "asymmetry": 0.71, "isotope": "25Mg", "quadrupole_coupling_size_MHz": 3.38, "highest_NQR_line_MHz": 0.938}, "Hf": {"Vzz_1e21_V_per_m2": 6.97, "asymmetry": 1.0, "isotope": "177Hf", "quadrupole_coupling_size_MHz": 568, "highest_NQR_line_MHz": 109}, "N1": {"Vzz_1e21_V_per_m2": -1.15, "asymmetry": 0.21, "Vzz_axis": "at 24° to its shortest bond (to Hf)", "isotope": "14N", "quadrupole_coupling_size_MHz": 0.57, "highest_NQR_line_MHz": 0.458}, "N2": {"Vzz_1e21_V_per_m2": 1.23, "asymmetry": 0.8, "Vzz_axis": "at 86° to its shortest bond (to Hf)", "isotope": "14N", "quadrupole_coupling_size_MHz": 0.609, "highest_NQR_line_MHz": 0.579}}}, "structure": {"cell": {"a": 6.368, "b": 4.419, "c": 7.386}, "sites": [["Mg", "4c", 0.0783, 0.25, 0.1187], ["Hf", "4c", 0.0878, 0.25, 0.6304], ["N", "4c", 0.4157, 0.25, 0.632], ["N", "4c", 0.4206, 0.25, 0.1152]], "relaxed_in": "r²SCAN", "starting_structure": "a calculated one from the Alexandria database"}, "ground_state": {"method": "r²SCAN", "program": "dft", "energy_above_hull_meV_per_atom": 49, "magnetic_order": "none"}, "notes_on_the_results": {"notes": ["By Löwdin's projections, N1's p orbital along the axis of Vzz holds 1.52 electrons, and the two across it 1.55 each on average; N2's p orbital along the axis of Vzz holds 1.53 electrons, and the two across it 1.50 each on average. These counts move charge from anions to cations, so they compare only between sites with like neighbours, and to about 0.03 electron. In our tests an imbalance of under 0.2 electron followed the gradient poorly.", "Where the asymmetry is near 1, Vzz's sign and axis say little.", "The remaining notes are on the crystal's structure and ground state.", "The crystal lies 49 meV per atom above another structure of this formula, one built by analogy with a form of MgZrN₂, in space group I4_1/amd."]}, "run_times": {"this_property": ["r²SCAN single point with electric field gradients (16 atoms, 200 k-points): 19 s on 4 vCPUs (AMD EPYC).", "r²SCAN single point (16 atoms, 200 k-points): 21 s on 4 vCPUs (AMD EPYC).", "Together these used 2.7 vCPU-minutes."]}}